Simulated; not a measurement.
{"formula": "InAl3As4", "space_group": "P-43m", "property": "a dopant's or impurity's charge states, levels and formation energy", "of": {"defect": "V on Al's site"}, "series": ["Guests on Al's site in InAl3As4 (P-43m)", "V on Al's site in different crystals"], "results": {"r²SCAN": {"method": {"name": "r²SCAN supercell at one k-point, searched from several starting structures in PBEsol, corrected for its size, and set against HSE06's band edges, with the energies of the states that are stable or nearly so from a larger supercell of 96 atoms", "program": "VASP 6.6.1 for the supercells and the alignment of the band edges, and our DFT code for the host's permittivities, gap in HSE06 and competing phases, with our own scripts for the search, the relaxations and the size correction", "known_error": "As it's run here, against 45 measured levels of 3d metals on a site (19 in Si or Ge), this method was 0.21 eV off on average, or 17% of the gap (101% at worst), and mostly too high, where guessing mid-gap is 24% off. Any that it didn't find in the gap (8) count as at its edge. That missed our pass mark, since it often mistook the change from one guest to another. As it's run here, 30 levels of 3d metals were 0.19 eV from measured ones on average, or 22% of their mean depth, and mostly too high. Any that it didn't find in the gap (1) count as at its edge. The tests of the method as it's run here weren't blind: the calculation, and our rules for which values count, were refined after results on those cases had been seen, though nothing was fitted to them. With earlier builds and no larger supercell, a blind test passed our mark on 28 levels of Ti to Cu, nearly all in tetrahedral semiconductors, whose depths were 0.18 eV from measured ones on average (21% of the mean depth), though both in gaps of over 3.5 eV were 0.8 eV too high. Formation energies were checked only for 8 interstitial 3d metals in Si, and were 0.43 eV (16%) from measured ones on average, and mostly too low.", "formation_energies": "They are VASP's, all lowered by 0.03 eV, which is our DFT code's difference from it on single points at a charge of 0, each with its own elements. That is because VASP's PAW files here are lighter."}, "values": {"host_band_gap_in_HSE06_eV": 2.15, "stable_charges": [1, 0, -1], "transition_levels": [{"charges": "+1/0", "above_valence_band_eV": 0.21, "below_conduction_band_eV": 1.94}, {"charges": "0/-1", "above_valence_band_eV": 1.62, "below_conduction_band_eV": 0.53}], "formation_energy_with_fermi_level_at_valence_band_top_eV": {"+1": 0.98, "0": 1.19, "-1": 2.81, "-2": 5.43}, "formation_energy_with_fermi_level_in_mid_gap_eV": 1.19, "growth_for_these_energies": {"favours_the_defect": "most", "chemical_potentials_from_elements_at_0_K_eV": {"V": -1.33, "Al": -1.25}, "in_equilibrium_with": ["the phases into which the crystal would decompose, in its place", "solid AlAs from the Materials Project", "solid VAs from the Materials Project"]}, "unpaired_electrons": {"+1": 1, "0": 2, "-1": 3}}, "bader_charges": {"method": "Bader's partition of r²SCAN's density in our DFT code, on VASP's structures and spins, in units of e. They are usually much smaller than formal charges.", "by_the_cell's_charge": {"+1": {"guest": 1.29, "atom_that_it_replaces": 2.09, "nearest_neighbours": [{"element": "As", "count": 4, "mean_charge": -1.48, "in_the_perfect_crystal": -1.78}]}, "0": {"guest": 1.25, "atom_that_it_replaces": 2.09, "nearest_neighbours": [{"element": "As", "count": 4, "mean_charge": -1.57, "in_the_perfect_crystal": -1.78}]}, "−1": {"guest": 1.11, "atom_that_it_replaces": 2.09, "nearest_neighbours": [{"element": "As", "count": 4, "mean_charge": -1.64, "in_the_perfect_crystal": -1.78}]}}}, "second_code": {"method": "Our DFT code repeated the stable states in r²SCAN as single points on VASP's structures and spins, with its own PAW files and its own energies of the elements. It then searched each for a lower electronic state, with the spin free and the atoms held. The structures, the band edges, any change in a larger supercell and any hydrogen-like estimate are taken from the first calculation, so those aren't checked.", "levels_above_valence_band": {"(+1/0)": {"VASP_eV": 0.21, "dft_eV": 0.21, "difference_as_percent_of_the_gap": -0.2}, "(0/−1)": {"VASP_eV": 1.62, "dft_eV": 1.62, "difference_as_percent_of_the_gap": 0.0}}, "formation_energy_from_the_elements_in_mid_gap": {"VASP_eV": 1.14, "dft_eV": 1.11, "difference_as_percent": -2.3}, "search_by_charge": {"+1": "It found no state more than 0.05 eV lower.", "0": "It found no state more than 0.05 eV lower.", "−1": "It found no state more than 0.05 eV lower."}}}, "HSE06": {"method": {"name": "HSE06 supercell at one k-point, with the atoms relaxed from where r²SCAN left them after a search in PBEsol, and corrected for its size, with r²SCAN's changes of energy in a larger supercell of 96 atoms", "program": "Our DFT code, after the semilocal runs in VASP 6.6.1, with our own scripts for the search, the relaxations and the size correction", "known_error": "As it's run here, against 45 measured levels of 3d metals on a site (19 in Si or Ge), this method was 0.18 eV off on average, or 16% of the gap (101% at worst), where guessing mid-gap is 24% off. Any that it didn't find in the gap (7) count as at its edge. That missed our pass mark, since it often mistook the change from one guest to another. As it's run here, 30 levels of 3d metals were 0.18 eV from measured ones on average, or 21% of their mean depth. Any that it didn't find in the gap (5) count as at its edge. The tests of the method as it's run here weren't blind: the calculation, and our rules for which values count, were refined after results on those cases had been seen, though nothing was fitted to them."}, "values": {"host_band_gap_eV": 2.15, "stable_charges": [0, -1], "transition_levels": [{"charges": "0/-1", "above_valence_band_eV": 1.43, "below_conduction_band_eV": 0.72}], "capture_of_a_carrier": {"charge_before": -1, "captures": "hole", "zero_phonon_line_eV": 1.43, "relaxation_energy_eV": 0.17, "mean_phonon_energy_meV": 29, "huang_rhys_factor": 5.9, "classical_barrier_to_nonradiative_capture_eV": 2.3, "emission_peak_if_radiative_eV": 1.25, "emission_width_at_300_K_eV": 0.23}}}, "DD-RSH-CAM": {"method": {"name": "DD-RSH-CAM supercell at one k-point, with the atoms relaxed from where r²SCAN left them after a search in PBEsol, and corrected for its size, with r²SCAN's changes of energy in a larger supercell of 96 atoms", "program": "Our DFT code, after the semilocal runs in VASP 6.6.1, with our own scripts for the search, the relaxations and the size correction", "known_error": "As it's run here, against 42 measured levels of 3d metals on a site (19 in Si or Ge), this method was 0.23 eV off on average, or 19% of the gap (89% at worst), where guessing mid-gap is 24% off. Any that it didn't find in the gap (7) count as at its edge. That missed our pass mark, since it often mistook the change from one guest to another. It gave no value for 3 more. As it's run here, 27 levels of 3d metals were 0.44 eV from measured ones on average, or 51% of their mean depth. We count that as a miss. Any that it didn't find in the gap (7) count as at its edge. It gave no value for 3 more, which may be the harder ones. The tests of the method as it's run here weren't blind: the calculation, and our rules for which values count, were refined after results on those cases had been seen, though nothing was fitted to them."}, "values": {"host_band_gap_eV": 2.26, "stable_charges": [0, -1], "transition_levels": [{"charges": "0/-1", "above_valence_band_eV": 1.29, "below_conduction_band_eV": 0.97}], "capture_of_a_carrier": {"charge_before": -1, "captures": "hole", "zero_phonon_line_eV": 1.29, "relaxation_energy_eV": 0.22, "mean_phonon_energy_meV": 27, "huang_rhys_factor": 7.9, "classical_barrier_to_nonradiative_capture_eV": 1.33, "emission_peak_if_radiative_eV": 1.07, "emission_width_at_300_K_eV": 0.26}}}}, "formation_energy_from_the_elements_in_mid_gap": {"about": "The guest comes from its element at 0 K, and any atom that it replaces returns to its own, so no compound limits their chemical potentials. The Fermi level is in the middle of HSE06's gap, and each method has its own lowest charge there. The elements have r²SCAN's structures and magnetic orders in each method, but for weak moments and moves worth under 0.05 eV, and any change that r²SCAN found in a larger supercell is added in each. Unless it's noted otherwise, the r²SCAN and rev-vdW-DF2 values are VASP's, shifted by our DFT code's difference from it on single points in r²SCAN. The HSE06 value comes from the same code and supercells as its levels, with no dispersion forces. The rev-vdW-DF2 value comes from single points in VASP on r²SCAN's structures and spins, at each charge within 0.5 eV of the lowest in r²SCAN. HSE06's and rev-vdW-DF2's formation energies haven't been checked against measurements. HSE06's value rests on elemental V, and a hybrid is poorly suited to a metal with partly filled d bands.", "r²SCAN": {"program": "VASP, shifted towards our DFT code", "charge": 0, "energy_eV": 1.11}, "HSE06": {"program": "our DFT code", "charge": 0, "energy_eV": 0.57, "by_charge_with_fermi_level_at_valence_band_top_eV": {"0": 0.57, "−1": 2.0}}, "rev-vdW-DF2": {"program": "VASP, shifted towards our DFT code", "charge": 0, "energy_eV": 1.7}, "agreement": {"on_the_sign": "they agree", "spread_eV": 1.13, "spread_as_percent_of_the_mean_size": 100}}, "explaining_quantities": {"about": "These are for the first supercell, and the charges that came out stable, except those whose energy is only an estimate. Each functional relaxes from the last one's structure, and stops once it's predicted to gain under 8 meV more (16 in r²SCAN, after its first step), so distances may be a few hundredths of an Å off its own minimum, or still the last one's. One k-point can split bonds that should be equal, by as much as 6% for a soft centre in a narrow gap, and so a splitting of that size doesn't show a real distortion. A guest's move off its site may be false too. Orbitals are Kohn–Sham ones at the supercell's one k-point, which misses the band edges, and count from that functional's own valence-band top with no correction for the cell's charge, so they aren't transition levels. The nearest atoms needn't all be bonded.", "host_band_edges_on_r²SCAN's_structure_with_the_mean_potentials_aligned": {"r²SCAN": {"valence_band_top_eV": 0.0, "conduction_band_bottom_eV": 1.87}, "HSE06": {"valence_band_top_eV": -0.21, "conduction_band_bottom_eV": 1.94}}, "host_static_permittivity_in_r²SCAN_principal_values": [11.2, 11.2, 11.2], "r²SCAN": {"moments_and_shares": "within VASP's atomic spheres", "nearest_atoms_of_the_replaced_atom_Å": {"As": [2.47, 2.47, 2.47, 2.47]}, "by_charge": {"+1": {"nearest_atoms_Å": {"As": [2.44, 2.45, 2.45, 2.45]}, "guest_off_its_site_Å": 0.01, "largest_move_of_a_host_atom_Å": 0.07, "the_cell's_moment_μB": 1, "highest_filled_orbital": {"eV": -0.4, "percent_on_the_guest": 51}, "lowest_empty_orbital": {"eV": 0.23, "percent_on_the_guest": 73}}, "0": {"nearest_atoms_Å": {"As": [2.49, 2.49, 2.49, 2.49]}, "guest_off_its_site_Å": 0.01, "largest_move_of_a_host_atom_Å": 0.04, "the_cell's_moment_μB": 2, "moment_on_the_guest_μB": 1.97, "highest_filled_orbital": {"eV": 0.01, "percent_on_the_guest": 66}, "lowest_empty_orbital": {"eV": 1.31, "percent_on_the_guest": 78}}, "-1": {"nearest_atoms_Å": {"As": [2.52, 2.52, 2.53, 2.53]}, "guest_off_its_site_Å": 0.1, "largest_move_of_a_host_atom_Å": 0.14, "the_cell's_moment_μB": 3, "moment_on_the_guest_μB": 2.45, "highest_filled_orbital": {"eV": 1.24, "percent_on_the_guest": 78}, "lowest_empty_orbital": {"eV": 2.08, "percent_on_the_guest": 66}}}}, "HSE06": {"moments_and_shares": "Hirshfeld's and Voronoi's, in our DFT code", "nearest_atoms_of_the_replaced_atom_Å": {"As": [2.47, 2.47, 2.47, 2.47]}, "by_charge": {"0": {"nearest_atoms_Å": {"As": [2.49, 2.49, 2.49, 2.49]}, "guest_off_its_site_Å": 0.01, "largest_move_of_a_host_atom_Å": 0.05, "the_cell's_moment_μB": 2, "moment_on_the_guest_μB": 2.05, "highest_filled_orbital": {"eV": -0.4, "percent_on_the_guest": 12}, "lowest_empty_orbital": {"eV": 1.85, "percent_on_the_guest": 55}}, "-1": {"nearest_atoms_Å": {"As": [2.53, 2.53, 2.55, 2.55]}, "guest_off_its_site_Å": 0.11, "largest_move_of_a_host_atom_Å": 0.15, "the_cell's_moment_μB": 3, "moment_on_the_guest_μB": 2.66, "highest_filled_orbital": {"eV": 0.74, "percent_on_the_guest": 52}, "lowest_empty_orbital": {"eV": 2.54, "percent_on_the_guest": 14}}}}, "DD-RSH-CAM": {"moments_and_shares": "Hirshfeld's and Voronoi's, in our DFT code", "nearest_atoms_of_the_replaced_atom_Å": {"As": [2.47, 2.47, 2.47, 2.47]}, "by_charge": {"0": {"nearest_atoms_Å": {"As": [2.51, 2.51, 2.51, 2.51]}, "guest_off_its_site_Å": 0.01, "largest_move_of_a_host_atom_Å": 0.06, "the_cell's_moment_μB": 2, "moment_on_the_guest_μB": 2.08, "highest_filled_orbital": {"eV": -0.48, "percent_on_the_guest": 2}, "lowest_empty_orbital": {"eV": 2.16, "percent_on_the_guest": 49}}, "-1": {"nearest_atoms_Å": {"As": [2.56, 2.56, 2.58, 2.58]}, "guest_off_its_site_Å": 0.13, "largest_move_of_a_host_atom_Å": 0.19, "the_cell's_moment_μB": 3, "moment_on_the_guest_μB": 2.73, "highest_filled_orbital": {"eV": 0.27, "percent_on_the_guest": 34}, "lowest_empty_orbital": {"eV": 2.67, "percent_on_the_guest": 5}}}}}, "structure": {"host": {"relaxed_in": "r²SCAN", "relaxed_by": "our DFT code", "cell": {"a": 5.781}, "sites": [["In", "1a", 0, 0, 0], ["Al", "3c", 0, 0.5, 0.5], ["As", "4e", 0.2605, 0.2605, 0.2605]], "starting_structure": "an ordered model of a disordered alloy, made by putting other elements into a structure from the Materials Project or the Crystallography Open Database and relaxing it with the learned potential PET-OMat"}, "defect_in_r²SCAN": {"supercell_vectors_Å": [[-5.781, -5.781, 5.781], [-5.781, 5.781, 5.781], [-5.781, 0.0, -11.561]], "the_16_nearest_atoms_from_the_guest_by_charge_Å": {"+1": [["As", 1.53, -1.34, -1.35], ["As", 1.55, 1.34, 1.33], ["As", -1.54, -1.35, 1.34], ["As", -1.54, 1.35, -1.34], ["In", -0.01, 2.86, 2.86], ["In", 0.05, -2.87, 2.86], ["In", 0.01, 2.86, -2.88], ["In", -0.04, -2.87, -2.87], ["Al", -2.92, -2.9, -0.02], ["Al", 2.93, -0.03, 2.89], ["Al", -2.92, 0.02, 2.91], ["Al", 2.92, -2.9, 0.01], ["Al", -2.93, -0.03, -2.9], ["Al", 2.92, 0.02, -2.92], ["Al", -2.92, 2.91, 0.02], ["Al", 2.93, 2.91, -0.03]], "0": [["As", 1.55, 1.38, 1.37], ["As", -1.54, 1.38, -1.39], ["As", 1.54, -1.39, -1.39], ["As", -1.54, -1.39, 1.38], ["In", 0.01, 2.87, 2.87], ["In", 0.01, -2.88, 2.87], ["In", 0.0, 2.87, -2.88], ["In", 0.0, -2.88, -2.88], ["Al", -2.91, 0.0, 2.89], ["Al", -2.91, 2.9, 0.0], ["Al", -2.91, -0.01, -2.9], ["Al", 2.92, -0.01, 2.89], ["Al", -2.91, -2.9, 0.0], ["Al", 2.92, 2.9, -0.01], ["Al", 2.91, 0.0, -2.9], ["Al", 2.92, -2.9, -0.01]], "-1": [["As", -1.63, -1.31, 1.41], ["As", 1.62, -1.29, -1.44], ["As", 1.57, 1.47, 1.33], ["As", -1.54, 1.47, -1.37], ["In", 0.0, -2.76, 2.83], ["In", 0.02, -2.76, -2.87], ["Al", 2.94, -2.8, -0.05], ["Al", -2.94, -2.81, 0.01], ["In", 0.05, 2.94, 2.82], ["Al", 2.92, 0.12, 2.85], ["Al", -2.9, 0.12, -2.89], ["In", -0.03, 2.95, -2.87], ["Al", -2.95, 0.08, 2.89], ["Al", 2.96, 0.08, -2.93], ["Al", -2.91, 2.99, -0.03], ["Al", 2.93, 2.99, -0.01]]}}}, "notes": {"on all the methods": ["Charges from +2 to −4 were calculated, in a supercell of 48 atoms whose images lie 10.0 Å apart. There, at one mean-value k-point, away from Γ, VASP relaxed 55 defect structures with PBEsol, and then, with r²SCAN, the best at each charge that the defect held. A relaxation stops, often at its first step in the second functional, once it is predicted to gain under 4 meV more in the first or 8 meV in the second (16 after its first step), and that gain is counted. One that runs out of steps may have up to 50 meV left. The size correction (after Kumagai and Oba) uses a static permittivity of 11.2. Of the structures in PBEsol, 20 began from random distortions, at charges of +2, +1, 0, −1 and −2. Where PBEsol left other forms near the best there, the lowest few were relaxed in r²SCAN too. That stage found no clearly lower state that is counted.", "Only the nearest neighbours are listed, so longer bonds may be left out.", "Every value leaves out spin–orbit coupling, which in r²SCAN narrows the host's gap by 0.10 eV (5%).", "The host was relaxed with its symmetry kept. On a coarser k-mesh that both codes took, VASP's gap with the supercell's PAW files differs from our DFT code's in HSE06 by +0.001 eV (+0.0%), and in DD-RSH-CAM by +0.015 eV (+0.7%).", "DD-RSH-CAM's share of exact exchange comes from the electronic permittivity in r²SCAN, and wasn't made self-consistent. Fitted to the screening in the random-phase approximation on r²SCAN's bands, its inverse range is 1.19 Å⁻¹.", "The search can still miss a lower structure. In 91 settled defects of a random sample, twelve further random starting structures at each charge that they held lowered the least energy at some Fermi level by over 0.1 eV in 11, in r²SCAN's first supercell. The median of those falls was 0.4 eV (17% of the gap), and the largest 1.9 eV. Counting unstable charges too, 27 of 424 states fell by over 0.1 eV. This record's values include no such further random structures.", "To scale any error here, 0.1 eV is 4.6% of this crystal's gap in HSE06. The tests and other runs of ours that the methods' notes cite mostly used earlier builds of the programs."], "on r²SCAN": ["Aligned by the mean electrostatic potential, HSE06's valence-band top lies 0.21 eV below r²SCAN's, and its conduction-band bottom 0.07 eV above r²SCAN's, whose gap is 1.87 eV with the supercell's settings. Unless it is said below, a deep level stays put while those edges move, so its depth changes by that edge's shift.", "With r²SCAN, VASP also relaxed the states that are stable or nearly so in a larger supercell, of 96 atoms whose images lie 14.2 Å apart, and corrected them likewise. That changed their energies by −0.08 eV at +1, −0.03 eV at 0 and −0.01 eV at −1. The results include those changes, while the structures and the relaxation that follows a capture are the first cell's. Any other charge takes the change of the nearest one that was repeated. Counting from the valence-band top, the first cell alone gave (+1/0) at 0.17 eV; (0/−1) at 1.60 eV.", "At a charge of +1, with one unpaired electron and 79% of the atoms' spin on one V, it has 4 As at 2.45 Å, where Al had 4 As at 2.47 Å. At a charge of 0, with two unpaired electrons and 89% of the atoms' spin on one V, it has 4 As at 2.49 Å, where Al had 4 As at 2.47 Å. At a charge of −1, with three unpaired electrons and 91% of the atoms' spin on one V, it has 4 As at 2.52 Å, where Al had 4 As at 2.47 Å.", "These energies put the crystal 11 meV per atom above its competing phases of other formulas, which is within the functional's error, so it is taken as level with them, which narrows the chemical potentials' range or fixes them.", "Of that relaxation, 0.04 eV is the correction for the cell's size, mostly for the ions' polarisation beyond it. The motion and its forces are only those within the cell. By the forces that set off that motion, the phonons' mean energy is 27 meV, and so the Huang–Rhys factor is 5.4. That makes the band 0.15 eV wide at half its height in the cold, and 0.21 eV at 300 K. The two states' parabolas cross 3.7 eV up, which is the classical barrier to capture without light. Any error in HSE06's gap passes into these energies. Stiff modes rule the phonons' mean energy, so the Huang–Rhys factor is a lower bound. This isn't the light of a transition within V's own d or f shells, which wasn't calculated. In our tests of an earlier version of this method in GaN, emission peaks were 0.15 to 0.9 eV too low, or 4 to 26% of its gap.", "Where V has a partly filled d or f shell, its levels are less sure, since r²SCAN misplaces such a shell.", "With the Fermi level at the valence-band top, the formation energy is 8.43 eV at a charge of −3. By these runs that charge is never stable, and in a larger cell the defect may not keep it.", "No formation energy is given at a charge of −4, where the spin that lay lowest in PBEsol had some of its charge in a band, so that the one that was kept may be an excited state.", "The chemical potentials rest on energies at 0 K in r²SCAN, by our DFT code, of the elements, the host and any competing phases, each relaxed within its symmetry and searched for lower magnetic states in small cells. Those phases were picked from lists of known and predicted crystals by earlier calculations and learned potentials' estimates, so one may have been missed. Unmeasured cells that seem to be only the host with a little of the guest weren't counted.", "The formation energy depends only on the difference between the two chemical potentials, and other pairs may give the same."], "on HSE06": ["Our DFT code then relaxed the perfect cell and eight of the defect's structures in HSE06, on the same lattice. The perfect cell's atoms moved by up to 0.01 Å, which gained 0.00 eV, and the defect's structures were given the same moves beforehand. The valence-band top and the gap of 2.15 eV are HSE06's by our DFT code for the crystal's own cell, whose atoms were relaxed likewise, but on a k-mesh and with its symmetry kept. That hardly changed the gap.", "At each structure's end our DFT code searched for a lower electronic state, with the net spin free. The atoms were held in that search, so it can miss a state that is lower only once they have moved. For the states that count it found none more than 0.03 eV lower.", "With r²SCAN, VASP also relaxed the states that are stable or nearly so in a larger supercell, of 96 atoms whose images lie 14.2 Å apart, and corrected them likewise. That changed their energies by −0.08 eV at +1, −0.03 eV at 0 and −0.01 eV at −1. HSE06 wasn't run in that cell, and its energies at those charges are given the same changes. Any other charge takes the change of the nearest one that was repeated.", "As the Fermi level rises through the gap, the defect's charge goes from 0 to −1. (0/−1) lies 1.43 eV above the valence-band top and 0.72 eV below the conduction-band bottom. No positive state was found to be stable in the gap (though the crossing (+1/0) lies only 0.14 eV inside the valence band).", "At a charge of 0, with two unpaired electrons and 94% of the atoms' spin on one V, it has 4 As at 2.49 Å, where Al had 4 As at 2.47 Å. At a charge of −1, with three unpaired electrons and 89% of the atoms' spin on one V, it has 4 As at 2.54 Å, where Al had 4 As at 2.47 Å.", "In HSE06 some of the charge is in a band at a charge of −3 and −4, so those are left out.", "The defect's own relaxation in HSE06 gained 0.01 eV at +2, 0.01 eV at +1, 0.01 eV at 0, 0.01 eV at −1 and 0.01 eV at −2.", "At a charge of −1 the defect can capture a hole from the valence-band top, which frees 1.43 eV. The atoms then move, by 2.1 amu^½ Å in mass-weighted distance, and give 0.17 eV to phonons, so the emission peaks at 1.25 eV. Of that relaxation, 0.04 eV is the correction for the cell's size, mostly for the ions' polarisation beyond it. The motion and its forces are only those within the cell. By the forces that set off that motion, the phonons' mean energy is 29 meV, and so the Huang–Rhys factor is 5.9. That makes the band 0.17 eV wide at half its height in the cold, and 0.23 eV at 300 K. The two states' parabolas cross 2.3 eV up, which is the classical barrier to capture without light. Any error in HSE06's gap passes into these energies. Stiff modes rule the phonons' mean energy, so the Huang–Rhys factor is a lower bound. This isn't the light of a transition within V's own d or f shells, which wasn't calculated. This hybrid's light, as it's calculated here, wasn't checked against measurement.", "Where V has a partly filled d or f shell, its levels are less sure, since its starting structures and spins come from semilocal functionals, and a hybrid too can misplace such a shell."], "on DD-RSH-CAM": ["Our DFT code then relaxed the perfect cell and eight of the defect's structures in DD-RSH-CAM, on the same lattice. The perfect cell's atoms hardly moved. The valence-band top and the gap of 2.26 eV are DD-RSH-CAM's by our DFT code for the crystal's own cell, whose atoms were relaxed likewise, but on a k-mesh and with its symmetry kept. That hardly changed the gap. DD-RSH-CAM's share of exact exchange falls from 100% at short range to 11% at long range, which is the inverse of the crystal's electronic permittivity, and is half way between at 0.4 Å.", "At each structure's end our DFT code searched for a lower electronic state, with the net spin free. The atoms were held in that search, so it can miss a state that is lower only once they have moved. At a charge of +2 it found a state 0.36 eV lower, with a net moment of 0.0 μB, which isn't counted, since a carrier is in a band or a wide orbital there, which gains too much by exchange with itself in so small a cell.", "With r²SCAN, VASP also relaxed the states that are stable or nearly so in a larger supercell, of 96 atoms whose images lie 14.2 Å apart, and corrected them likewise. That changed their energies by −0.08 eV at +1, −0.03 eV at 0 and −0.01 eV at −1. DD-RSH-CAM wasn't run in that cell, and its energies at those charges are given the same changes. Any other charge takes the change of the nearest one that was repeated.", "As the Fermi level rises through the gap, the defect's charge goes from 0 to −1. (0/−1) lies 1.29 eV above the valence-band top and 0.97 eV below the conduction-band bottom. No positive state was found to be stable in the gap (though the crossing (+1/0) lies only 0.46 eV inside the valence band).", "That puts (+1/0) 1.94 eV and (0/−1) 0.53 eV below HSE06's conduction-band bottom.", "At a charge of 0, with two unpaired electrons and 95% of the atoms' spin on one V, it has 4 As at 2.51 Å, where Al had 4 As at 2.47 Å. At a charge of −1, with three unpaired electrons and 91% of the atoms' spin on one V, it has 4 As at 2.56 to 2.58 Å, where Al had 4 As at 2.47 Å.", "In DD-RSH-CAM some of the charge is in a band at a charge of −2, −3 and −4, so those are left out.", "The defect's own relaxation in DD-RSH-CAM gained 0.01 eV at +2, 0.02 eV at +1, 0.01 eV at 0 and 0.04 eV at −1.", "At a charge of −1 the defect can capture a hole from the valence-band top, which frees 1.29 eV. The atoms then move, by 2.3 amu^½ Å in mass-weighted distance, and give 0.22 eV to phonons, so the emission peaks at 1.07 eV. Of that relaxation, 0.04 eV is the correction for the cell's size, mostly for the ions' polarisation beyond it. The motion and its forces are only those within the cell. By the forces that set off that motion, the phonons' mean energy is 27 meV, and so the Huang–Rhys factor is 7.9. That makes the band 0.18 eV wide at half its height in the cold, and 0.26 eV at 300 K. The two states' parabolas cross 1.3 eV up, which is the classical barrier to capture without light. Any error in DD-RSH-CAM's gap passes into these energies. Stiff modes rule the phonons' mean energy, so the Huang–Rhys factor is a lower bound. This isn't the light of a transition within V's own d or f shells, which wasn't calculated. This hybrid's light, as it's calculated here, wasn't checked against measurement.", "Where V has a partly filled d or f shell, its levels are less sure, since its starting structures and spins come from semilocal functionals, and a hybrid too can misplace such a shell."]}, "run_times": ["HSE06 single point, with a search for lower states, in our DFT code, 2 runs (48 atoms): 190 to 224 s each on 8 vCPUs (AMD EPYC, Intel Xeon).", "HSE06 relaxation, with a search for lower states, in our DFT code, 9 runs (48 atoms): 118 to 1,788 s each on 8 vCPUs (AMD EPYC, Intel Xeon).", "HSE06 band edges of the host in our DFT code, 2 runs (8 atoms): 23 to 24 s each on 16 vCPUs (Intel Xeon).", "HSE06 relaxation of the host's own cell in our DFT code (8 atoms): 13 s on 8 vCPUs (AMD EPYC).", "DD-RSH-CAM single point, with a search for lower states, in our DFT code, 2 runs (48 atoms): 425 to 569 s each on 8 vCPUs (Intel Xeon).", "DD-RSH-CAM relaxation, with a search for lower states, in our DFT code, 9 runs (48 atoms): 200 to 3,988 s each on 8 vCPUs (AMD EPYC, Intel Xeon).", "DD-RSH-CAM band edges of the host in our DFT code, 2 runs (8 atoms): 14 to 15 s each on 16 vCPUs (AMD EPYC).", "DD-RSH-CAM relaxation of the host's own cell in our DFT code (8 atoms): 19 s on 8 vCPUs (AMD EPYC).", "HSE06 single point of a reference in our DFT code, 2 runs (1 atoms): 7 to 14 s each on 8 vCPUs (AMD EPYC).", "r²SCAN single point, with a search for lower states, in our DFT code, 4 runs (48 atoms): 37 to 162 s each on 8 vCPUs (AMD EPYC, Intel Xeon).", "r²SCAN single point of a reference in our DFT code, 2 runs (1 atoms): 2 to 3 s each on 8 vCPUs (AMD EPYC)."]}